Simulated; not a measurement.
{"formula": "Tl2GaCrO6", "space_group": "C2/m", "property": "relaxed structure and formation energy", "method": {"name": "r²SCAN", "program": "our DFT code", "known_error": "On oxides and halides in our tests, it missed measured formation enthalpies by 0.07 eV per atom and volumes by 1% on average. Its competing phases and elements may have used any of our builds. Put on one zero, their energies agreed within 0.13 meV per atom in nine of ten, but about one magnetic run in fifty ended in another state."}, "notes": ["A learned potential took the relaxation's first steps, and DFT finished it. No distortion of lower symmetry was looked for, except any that an order of spins or orbitals brings, so the crystal may be unstable against one.", "The values with spin–orbit coupling rest on a further run, with no atom moved and the spins started along c. All the others leave it out. In our tests on six compounds, our DFT code and VASP differed by 0.01 eV per atom on average in the coupling's effect on the formation energy.", "The hull is built from a list of measured and predicted phases of these elements, in the same method. Most of those were relaxed by a learned potential and then loosely by DFT, which in a few left the potential's cell as it was.", "In our tests the cohesive energies of 22 transition metals missed by 0.4 eV per atom on average, and a compound carries its elements' errors in proportion.", "Without spin–orbit coupling, which lowers free atoms of Tl, Pb, Bi and Po, the cohesive energy is too high.", "A label such as O1 counts that element's sites, in the structure's order.", "Our list of phases has no other structure of this formula, so none was compared.", "Without a U, r²SCAN can turn an insulating oxide or halide with moments into a metal.", "r²SCAN can give a metal moments that are too large, or that the real one lacks, and can choose the wrong order."], "caution": "Some of these results are doubtful; see the notes after them.", "structure": {"cell": {"a": 9.372, "b": 5.448, "c": 5.291, "beta": 124.08}, "sites": [["Tl", "4i", 0.2501, 0, 0.7714], ["Ga", "2a", 0, 0, 0], ["Cr", "2d", 0, 0.5, 0.5], ["O", "4i", 0.2522, 0, 0.3736], ["O", "8j", 0.0661, 0.2496, 0.817]], "relaxed_in": "r²SCAN", "before_relaxation": {"source": "a calculated one from the Alexandria database", "space_group": "C2/m", "cell": {"a": 9.541, "b": 5.537, "c": 5.359, "beta": 123.79}, "sites": [["Tl", "4i", 0.2503, 0, 0.7737], ["Ga", "2a", 0, 0, 0], ["Cr", "2d", 0, 0.5, 0.5], ["O", "4i", 0.2519, 0, 0.3762], ["O", "8j", 0.068, 0.2486, 0.82]]}}, "values": {"formation_energy_eV_per_atom": -1.478, "energy_above_hull_meV_per_atom": 131, "cohesive_energy_eV_per_atom": 4.23, "band_gap_eV": 0.0, "states_at_fermi_level_per_eV_per_atom": 0.02, "unenhanced_sommerfeld_coefficient_mJ_per_K2_per_mol_of_atoms": 0.06, "density_g_per_cm3": 9.3, "volume_Å3_per_atom": 11.19, "magnetic_order": "antiferromagnetic", "kind_of_order_is_decided_in_this_method": true, "net_moment_μB_per_formula_unit": 0.0, "formation_energy_with_spin_orbit_eV_per_atom": -1.46, "band_gap_with_spin_orbit_eV": 0.0, "states_at_fermi_level_with_spin_orbit_per_eV_per_atom": 0.02, "dimensions_of_bonding": 3, "is_polar": false, "nearest_neighbours_Å": {"Ga–O": 1.96, "Cr–O": 1.97, "Tl–O": 2.12}, "neighbours": {"Tl": "7 O (5 at 2.12 to 2.32 and 2 at 2.83 Å) [distorted TlO₅ square pyramid; 5 more O at 3.14 to 3.18 Å]", "Ga": "6 O (4 at 1.96 and 2 at 2.06 Å) [GaO₆ octahedron]", "Cr": "6 O (4 at 1.97 and 2 at 2.02 Å) [CrO₆ octahedron]", "O1": "1 Cr at 2.02 Å, 1 Ga at 2.06 Å and 3 Tl (1 at 2.12 and 2 at 2.83 Å)", "O2": "1 Ga at 1.96 Å, 1 Cr at 1.97 Å (Ga–O–Cr 150°) and 2 Tl at 2.31 and 2.32 Å"}, "shortest_distances_of_other_pairs_Å": {"Tl–Ga": 3.18, "Tl–Cr": 3.2, "Tl–Tl": 3.64, "Ga–Cr": 3.8}, "lowest_mixture_of_other_formulas": [{"formula": "Tl2CrO4", "space_group": "C2/m", "share_of_atoms": 0.467, "formation_energy_eV_per_atom": -1.543, "structure_is_from": "the Materials Project"}, {"formula": "Ga2O3", "space_group": "C2/m", "share_of_atoms": 0.25, "formation_energy_eV_per_atom": -2.087, "structure_is_from": "the Materials Project"}, {"formula": "TlCrO4", "space_group": "Pnma", "share_of_atoms": 0.2, "formation_energy_eV_per_atom": -1.513, "structure_is_from": "the Materials Project"}, {"formula": "Tl2O3", "space_group": "Ia-3", "share_of_atoms": 0.083, "formation_energy_eV_per_atom": -0.783, "structure_is_from": "the Materials Project"}], "energy_above_that_mixture_meV_per_atom": 131}, "notes_on_the_results": {"notes": ["The states at the Fermi level are averaged over about 0.1 eV. Its bands overlap so little that this average may be what gives it most of them, so they and the Sommerfeld coefficient are only rough.", "Through its 7 O, Tl shares edges with 4 Tl, 3 Ga and 3 Cr, and corners with 2 Tl, 1 Ga and 1 Cr. Through its 6 O, Ga shares edges with 6 Tl, and corners with 2 Tl and 6 Cr. Through its 6 O, Cr shares edges with 6 Tl, and corners with 2 Tl and 6 Ga.", "The formation energy is relative to hcp Tl, α-Ga, antiferromagnetic bcc Cr and O₂ molecules.", "It has no gap, as the valence and conduction bands overlap, by at least 0.08 eV.", "With spin–orbit coupling it has no gap, as the valence and conduction bands overlap by at least 0.06 eV. Without it there is none, as they overlap by at least 0.08 eV. The two overlaps come from different k-points, so a change in them needn't all be the coupling's."]}, "run_times": {"relaxation_and_ground_state": ["The learned potential PET-OMat, first guess at the structure, which DFT may not use (10 atoms): 11 s on 4 vCPUs (AMD EPYC).", "Our DFT code, r²SCAN single point, 7 runs (10 atoms): from 6 s (162 k-points, light settings) to 12 s (192 k-points, spin-polarised, light settings) on 4 vCPUs, summing to 68 s.", "Our DFT code, r²SCAN single point, 8 runs (spin-polarised): from 6 s (20 atoms, 90 k-points, light settings) to 53 s (20 atoms, 450 k-points) on 16 vCPUs (Intel Xeon), summing to 2.2 min.", "Our DFT code, r²SCAN relaxation (10 atoms, 7×7×7 k-mesh, spin-polarised, 6 steps): 17 s on 16 vCPUs (Intel Xeon).", "Our DFT code, r²SCAN single point with band energies, 2 runs (20 atoms, 450 k-points, spin-polarised): 55 s (bands at 29 k-points) and 71 s (bands at 502 k-points) on 16 vCPUs (Intel Xeon).", "Our DFT code, r²SCAN single point with density of states (20 atoms, 96 k-points, 768-point k-mesh for the density of states, spin-polarised): 50 s on 16 vCPUs (Intel Xeon).", "Our DFT code, r²SCAN+SOC single point with density of states (20 atoms, 96 k-points, 768-point k-mesh for the density of states): 3.4 min on 16 vCPUs (Intel Xeon).", "Our DFT code, r²SCAN+SOC single point with band energies (20 atoms, 96 k-points, bands at 14 k-points): 74 s on 16 vCPUs (Intel Xeon).", "Together these used 2.8 vCPU-hours."]}}